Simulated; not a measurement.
{"formula": "Ti8WGa2", "space_group": "C2/m", "property": "magnetic ground state among collinear orders", "method": {"name": "r²SCAN", "program": "dft", "known_error": "On metals with no moment on V to Ni or in an f shell in our tests, it told rightly whether a magnet has a net moment or is an antiferromagnet in 4 of 7, gave moments to 7 of 18 that have no magnetic order, and made weak magnets' moments several times too large. Its competing phases and elements may have used any of our builds. Put on one zero, their energies agreed within 0.13 meV per atom in nine of ten, but about one magnetic run in fifty ended in another state."}, "notes": ["The moments are spins alone, and a site's is that within a sphere whose radius is about 0.4 of its atom's shortest bond.", "A label such as Ti1 counts that element's sites, in the structure's order.", "The values with spin–orbit coupling rest on a further run, with no atom moved and the spins started along c. All the others leave it out.", "r²SCAN can give a metal moments that are too large, or that the real one lacks, and can choose the wrong order."], "caution": "Some of these results are doubtful; see the notes after them.", "values": {"magnetic_order": "antiferromagnetic", "kind_of_order_is_decided_in_this_method": true, "net_moment_μB_per_formula_unit": 0.0, "site_moments_μB": {"Ti1": [0.57, -0.57], "Ti2": [0.61, -0.61], "Ti3": [0.24, -0.24], "Ti4": [0.68, -0.68]}, "with_spin_orbit": {"sizes_of_spin_moments_μB": {"Ti": {"from": 0.24, "to": 0.68}}}, "without_it_on_the_same_k_points": {"sizes_of_spin_moments_μB": {"Ti": {"from": 0.24, "to": 0.68}}}, "list_of_orders": [{"order": "the ground state's order (spins opposed in all of the Ti2–Ti4 pairs at 2.70 Å, all of the Ti4–Ti4 pairs at 2.81 Å and none of the Ti2–Ti2 pairs at 2.81 Å)", "energy_meV_per_magnetic_atom": -14.9}, {"order": "spins opposed in none of the Ti2–Ti4 pairs at 2.70 Å and all of the Ti4–Ti4 pairs at 2.81 Å (0.3 to 0.7 μB on only 5/8 of the Ti)", "energy_meV_per_magnetic_atom": -6.8}, {"order": "spins opposed in none of the Ti2–Ti4 pairs at 2.70 Å, all of the Ti4–Ti4 pairs at 2.81 Å and all of the Ti2–Ti2 pairs at 2.81 Å (0.3 to 0.7 μB on only 3/4 of the Ti)", "energy_meV_per_magnetic_atom": -6.8}, {"order": "parallel spins (0.6 μB on only half of the Ti)", "energy_meV_per_magnetic_atom": 0}]}, "structure": {"cell": {"a": 13.207, "b": 4.53, "c": 7.162, "beta": 122.13}, "sites": [["Ti", "4i", 0.0908, 0, 0.4454], ["Ti", "4i", 0.1768, 0, 0.9081], ["Ti", "4i", 0.3686, 0, 0.8222], ["Ti", "4i", 0.4493, 0, 0.2709], ["W", "2a", 0, 0, 0], ["Ga", "4i", 0.2727, 0, 0.3512]], "relaxed_in": "r²SCAN", "starting_structure": "a calculated one from the Alexandria database"}, "ground_state": {"method": "r²SCAN", "program": "dft", "energy_above_hull_meV_per_atom": 54}, "notes_on_the_results": {"notes": ["By their coarse meshes of k-points, the list's energies can be several meV off.", "Spins are opposed in all of the Ti2–Ti4 pairs at 2.70 Å and in none of the Ti1–Ti4 pairs at 2.77 Å.", "This is the lowest state found from 24 collinear starts. The list's distances and energies, per magnetic atom, are from rougher runs with fewer k-points, on one structure close to the final one. With the two compared states relaxed and with the full k-points, this state lies 4.3 meV per magnetic atom below parallel spins. The list leaves out further states, from +6.6 up. The atoms that count as magnetic here are 3/4 of the Ti.", "Parallel spins gain 8.6 meV per magnetic atom when they are relaxed from the opposed order's symmetrised structure and larger moments. That shifts atoms by up to 0.12 Å, and the gain includes any tilts or other moves that come with it. The comparison of the orders is with that state."]}}